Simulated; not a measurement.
{"material": "Bi(0001) on MoC(10−11) (tungsten carbide structure)", "family": "metal films on conducting carbides and nitrides", "design": {"metal": "Bi(0001)", "substrate": "MoC(10-11)"}, "interface": "Bi(0001) on MoC(10−11) (tungsten carbide structure)", "metal_structure": "α-arsenic", "model": "A clean film on a clean face, at 0 K. It is strained to a common cell with at least six of its atoms to a layer, and never to a smaller one or a multiple of that, even where the two lattices match, so it usually meets the face at many different sites. The work of adhesion is the work to part them, or twice the metal's surface energy if that is less. The contact angle follows from it by the Young–Dupré equation.", "method": "r²SCAN+rVV10 with PAW at 450 eV, in the DFT code. The learned potential PET-MAD searched for the face's reconstruction and the film's placing, and DFT relaxed the lowest that it found, with the ceramic's lower half held and the film's outer layers rigid. There is no dipole correction. Each material's crystal and surface energy, and an insulator's band edges, were calculated once beforehand, and aren't among this design's timed runs.", "check_against_measurements": {"summary": "The work of adhesion was compared with published wetting, mostly read at second hand (Samsonov 1980, Xiao 1996, Nicholas 1998, Frage 2002, and others). Nearly all is of liquid drops, whose works were divided by 0.78, the median ratio of the liquids' measured tensions to the calculated surface energies. Only six pairs on these crystals were scored, too few for a verdict. Changes between Ag, Cu, Co and Ni on TiN were 0.89 J/m² off, against 1.68 for predicting none. The one change of substrate was 2.7 J/m² off, against a single doubtful angle for Co on ZrN, so the least change is supported only for a change of metal. On TiN and TiC, Ag, Cu, Co and Sn came out 0.5 to 1.2 J/m² too high. Pairs that reacted in the laboratory or were disputed were left out, though some are allowed here, such as Co on TiC. The angle was not scored, and the height is unchecked. Those six are all on the rock salt structure. Two that were found later, Cu on Mo₂C and Ag on Ti₂SnC, were missed by 0.1 and 0.2 J/m². The second was calculated to wet fully, so its value is just twice silver's surface energy. The other structures are unchecked, as are films of Sb, Bi and compounds.", "properties": {"work of adhesion": {"bar": "missed, with an error in a change of 1.30 J/m² where at most 0.45 was allowed, on 4 independent changes where 8 were needed", "least_change_taken_as_resolved": "1.5 J/m²"}}}, "warnings": ["There is no spin–orbit coupling, which weakens the bonds of metallic bismuth, and lowers the conduction edge of a compound of lead or bismuth."], "work_of_adhesion_J_per_m2": 0.62, "work_to_part_J_per_m2": 1.18, "work_to_part_before_sides_relax_J_per_m2": 1.3, "work_to_part_by_PET_MAD_J_per_m2": 0.83, "given_back_as_sides_relax_J_per_m2": {"film": 0.07, "ceramic": 0.04}, "contact_angle_degrees": 0, "metal_surface_energy_J_per_m2": 0.31, "ceramic_surface_energy_mean_of_both_faces_J_per_m2": 3.87, "first_layer_above_highest_ceramic_atom_angstrom": 2.56, "first_layer_to_nearest_ceramic_atom": {"Bi–C": {"least_angstrom": 2.63, "mean_angstrom": 3.2, "film_atoms": 6, "film_atoms_near_the_least": 1, "near_means_within_angstrom": 0.35}, "Bi–Mo": {"least_angstrom": 2.85, "mean_angstrom": 2.92, "film_atoms": 6, "film_atoms_near_the_least": 6, "near_means_within_angstrom": 0.35}}, "in_the_top_angstrom_of_a_cell_of_the_bare_face": "1 Mo and 1 C", "area_angstrom2": 109.7, "film_principal_strains": [0.0639, -0.0288], "angle_as_laid_between_film_shortest_in_plane_bond_and_face_shortest_repeat_degrees": 16.1, "k_mesh": [3, 2, 1], "crystals": ["MoC is indexed in P-6m2, with a = 2.906 Å, c = 2.815 Å, as DFT relaxed it. It started from the Materials Project's entry mp-2305, which PET-MAD relaxed first.", "Bi is indexed in R-3m, with a = 4.521 Å, c = 12.034 Å, as DFT relaxed it. It started from the Crystallography Open Database's entry 9009658, which PET-MAD relaxed first."], "structure_relaxed_by_PET_MAD": {"cell_angstrom": [[-6.004, -5.424, 0.0], [8.22, -10.848, 0.0], [0.0, 0.0, 30.964]], "elements": ["C", "C", "C", "C", "C", "C", "C", "C", "C", "C", "Mo", "Mo", "Mo", "Mo", "Mo", "Mo", "Mo", "Mo", "Mo", "Mo", "C", "C", "C", "C", "C", "C", "C", "C", "C", "C", "Mo", "Mo", "Mo", "Mo", "Mo", "Mo", "Mo", "Mo", "Mo", "Mo", "C", "C", "C", "C", "C", "C", "C", "C", "C", "C", "Mo", "Mo", "Mo", "Mo", "Mo", "Mo", "Mo", "Mo", "Mo", "Mo", "C", "C", "C", "C", "C", "C", "C", "C", "C", "C", "Mo", "Mo", "Mo", "Mo", "Mo", "Mo", "Mo", "Mo", "Mo", "Mo", "C", "C", "C", "C", "C", "C", "C", "C", "C", "C", "Mo", "Mo", "Mo", "Mo", "Mo", "Mo", "Mo", "Mo", "Mo", "Mo", "Bi", "Bi", "Bi", "Bi", "Bi", "Bi", "Bi", "Bi", "Bi", "Bi", "Bi", "Bi", "Bi", "Bi", "Bi", "Bi", "Bi", "Bi", "Bi", "Bi", "Bi", "Bi", "Bi", "Bi", "Bi", "Bi", "Bi", "Bi", "Bi", "Bi", "Bi", "Bi", "Bi", "Bi", "Bi", "Bi"], "positions_angstrom": [[4.135, -7.75, 5.5], [1.133, -10.462, 5.5], [3.091, -5.038, 5.5], [0.089, -7.75, 5.5], [-3.956, -7.75, 5.5], [-0.954, -5.038, 5.5], [-5.0, -5.038, 5.5], [-1.998, -2.326, 5.5], [2.176, -13.174, 5.5], [5.179, -10.462, 5.5], [0.298, -12.34, 5.746], [3.301, -9.628, 5.746], [-0.745, -9.628, 5.746], [2.257, -6.916, 5.746], [-1.789, -6.916, 5.746], [1.213, -4.204, 5.746], [-2.832, -4.204, 5.746], [0.17, -1.492, 5.746], [4.344, -12.341, 5.746], [1.342, -15.053, 5.746], [-0.695, -11.166, 7.317], [2.307, -8.454, 7.317], [-1.738, -8.454, 7.317], [1.264, -5.742, 7.317], [-2.782, -5.742, 7.317], [0.22, -3.03, 7.317], [4.394, -13.878, 7.317], [7.397, -11.166, 7.317], [3.351, -11.166, 7.317], [6.353, -8.454, 7.317], [4.309, -7.683, 7.6], [1.307, -10.396, 7.6], [3.265, -4.971, 7.6], [0.263, -7.683, 7.6], [-3.783, -7.683, 7.6], [-0.781, -4.971, 7.6], [-4.826, -4.971, 7.6], [-1.824, -2.259, 7.6], [2.35, -13.108, 7.6], [5.352, -10.396, 7.6], [3.324, -6.505, 9.179], [0.322, -9.217, 9.179], [2.28, -3.793, 9.179], [-0.722, -6.505, 9.179], [-4.767, -6.505, 9.179], [-1.765, -3.793, 9.179], [2.409, -14.641, 9.179], [5.412, -11.929, 9.179], [1.366, -11.929, 9.179], [4.368, -9.217, 9.179], [-0.639, -11.142, 9.488], [2.362, -8.432, 9.489], [-1.682, -8.43, 9.488], [1.317, -5.719, 9.49], [-2.73, -5.72, 9.494], [0.274, -3.008, 9.488], [4.446, -13.859, 9.494], [7.451, -11.144, 9.492], [3.406, -11.144, 9.491], [6.407, -8.433, 9.492], [5.434, -7.247, 11.092], [2.433, -9.961, 11.055], [-1.604, -9.96, 11.042], [1.388, -7.242, 11.092], [-2.657, -7.242, 11.073], [0.35, -4.545, 11.06], [-3.703, -4.548, 11.093], [-0.703, -1.826, 11.064], [3.468, -12.679, 11.093], [6.476, -9.964, 11.086], [3.408, -6.47, 11.374], [0.399, -9.182, 11.386], [2.362, -3.758, 11.376], [-0.643, -6.469, 11.392], [-4.692, -6.474, 11.394], [-1.688, -3.768, 11.382], [2.486, -14.62, 11.392], [5.484, -11.905, 11.377], [1.441, -11.896, 11.378], [4.445, -9.187, 11.386], [3.46, -7.998, 12.876], [0.469, -10.726, 12.909], [2.439, -5.289, 12.889], [-0.584, -8.0, 12.906], [1.357, -2.591, 12.885], [-1.623, -5.287, 12.905], [-5.69, -5.306, 12.912], [-2.697, -2.596, 12.872], [1.475, -13.44, 12.869], [4.5, -10.734, 12.903], [5.486, -7.232, 13.205], [2.459, -9.946, 13.168], [-1.564, -9.938, 13.173], [1.466, -7.232, 13.184], [-2.576, -7.24, 13.184], [0.413, -4.491, 13.181], [-3.636, -4.5, 13.204], [-0.632, -1.806, 13.178], [3.545, -12.642, 13.201], [6.502, -9.971, 13.189], [2.021, -13.958, 15.44], [-2.582, -14.694, 15.78], [4.663, -17.278, 15.792], [0.387, -18.14, 15.786], [7.207, -20.844, 15.928], [2.923, -21.822, 15.867], [2.268, -16.424, 17.486], [-2.167, -17.335, 17.31], [4.812, -20.082, 17.59], [0.495, -20.929, 17.458], [-0.451, -12.794, 17.039], [3.265, -24.515, 17.453], [-0.445, -15.285, 19.84], [1.187, -10.765, 19.84], [2.295, -18.901, 19.84], [3.927, -14.381, 19.84], [5.035, -22.518, 19.84], [6.667, -17.997, 19.84], [1.556, -13.477, 21.452], [-2.816, -14.381, 21.452], [4.296, -17.093, 21.452], [-0.076, -17.997, 21.452], [7.036, -20.709, 21.452], [2.664, -21.613, 21.452], [1.926, -16.189, 23.851], [-2.447, -17.093, 23.851], [4.666, -19.805, 23.851], [0.293, -20.709, 23.851], [-0.815, -12.573, 23.851], [3.034, -24.326, 23.851], [-0.445, -15.285, 25.464], [1.187, -10.765, 25.464], [2.295, -18.901, 25.464], [3.927, -14.381, 25.464], [5.035, -22.518, 25.464], [6.667, -17.997, 25.464]]}, "structure_relaxed_by_DFT": {"cell_angstrom": [[-6.004, -5.424, 0.0], [8.22, -10.848, 0.0], [0.0, 0.0, 30.964]], "elements": ["C", "C", "C", "C", "C", "C", "C", "C", "C", "C", "Mo", "Mo", "Mo", "Mo", "Mo", "Mo", "Mo", "Mo", "Mo", "Mo", "C", "C", "C", "C", "C", "C", "C", "C", "C", "C", "Mo", "Mo", "Mo", "Mo", "Mo", "Mo", "Mo", "Mo", "Mo", "Mo", "C", "C", "C", "C", "C", "C", "C", "C", "C", "C", "Mo", "Mo", "Mo", "Mo", "Mo", "Mo", "Mo", "Mo", "Mo", "Mo", "C", "C", "C", "C", "C", "C", "C", "C", "C", "C", "Mo", "Mo", "Mo", "Mo", "Mo", "Mo", "Mo", "Mo", "Mo", "Mo", "C", "C", "C", "C", "C", "C", "C", "C", "C", "C", "Mo", "Mo", "Mo", "Mo", "Mo", "Mo", "Mo", "Mo", "Mo", "Mo", "Bi", "Bi", "Bi", "Bi", "Bi", "Bi", "Bi", "Bi", "Bi", "Bi", "Bi", "Bi", "Bi", "Bi", "Bi", "Bi", "Bi", "Bi", "Bi", "Bi", "Bi", "Bi", "Bi", "Bi", "Bi", "Bi", "Bi", "Bi", "Bi", "Bi", "Bi", "Bi", "Bi", "Bi", "Bi", "Bi"], "positions_angstrom": [[4.135, -7.75, 5.5], [1.133, -10.462, 5.5], [3.091, -5.038, 5.5], [0.089, -7.75, 5.5], [-3.956, -7.75, 5.5], [-0.954, -5.038, 5.5], [-5.0, -5.038, 5.5], [-1.998, -2.326, 5.5], [2.176, -13.174, 5.5], [5.179, -10.462, 5.5], [0.298, -12.34, 5.746], [3.301, -9.628, 5.746], [-0.745, -9.628, 5.746], [2.257, -6.916, 5.746], [-1.789, -6.916, 5.746], [1.213, -4.204, 5.746], [-2.832, -4.204, 5.746], [0.17, -1.492, 5.746], [4.344, -12.341, 5.746], [1.342, -15.053, 5.746], [-0.695, -11.166, 7.317], [2.307, -8.454, 7.317], [-1.738, -8.454, 7.317], [1.264, -5.742, 7.317], [-2.782, -5.742, 7.317], [0.22, -3.03, 7.317], [4.394, -13.878, 7.317], [7.397, -11.166, 7.317], [3.351, -11.166, 7.317], [6.353, -8.454, 7.317], [4.309, -7.683, 7.6], [1.307, -10.396, 7.6], [3.265, -4.971, 7.6], [0.263, -7.683, 7.6], [-3.783, -7.683, 7.6], [-0.781, -4.971, 7.6], [-4.826, -4.971, 7.6], [-1.824, -2.259, 7.6], [2.35, -13.108, 7.6], [5.352, -10.396, 7.6], [3.324, -6.505, 9.179], [0.322, -9.217, 9.179], [2.28, -3.793, 9.179], [-0.722, -6.505, 9.179], [-4.767, -6.505, 9.179], [-1.765, -3.793, 9.179], [2.409, -14.641, 9.179], [5.412, -11.929, 9.179], [1.366, -11.929, 9.179], [4.368, -9.217, 9.179], [-0.643, -11.144, 9.491], [2.359, -8.434, 9.491], [-1.685, -8.433, 9.486], [1.315, -5.72, 9.493], [-2.731, -5.722, 9.494], [0.272, -3.01, 9.487], [4.444, -13.86, 9.493], [7.447, -11.146, 9.489], [3.401, -11.145, 9.489], [6.404, -8.433, 9.495], [5.415, -7.258, 11.094], [2.412, -9.964, 11.063], [-1.627, -9.964, 11.045], [1.375, -7.253, 11.094], [-2.67, -7.252, 11.077], [0.33, -4.547, 11.068], [-3.72, -4.552, 11.101], [-0.714, -1.834, 11.063], [3.455, -12.686, 11.081], [6.456, -9.968, 11.084], [3.387, -6.478, 11.361], [0.382, -9.188, 11.372], [2.341, -3.767, 11.362], [-0.655, -6.481, 11.371], [-4.705, -6.485, 11.375], [-1.704, -3.777, 11.361], [2.466, -14.627, 11.377], [5.47, -11.915, 11.355], [1.421, -11.905, 11.366], [4.423, -9.192, 11.372], [3.457, -7.999, 12.886], [0.448, -10.725, 12.916], [2.414, -5.297, 12.914], [-0.589, -8.008, 12.917], [1.35, -2.6, 12.912], [-1.643, -5.303, 12.92], [-5.71, -5.309, 12.913], [-2.702, -2.606, 12.881], [1.472, -13.446, 12.857], [4.485, -10.733, 12.905], [5.48, -7.229, 13.205], [2.468, -9.952, 13.178], [-1.575, -9.92, 13.167], [1.463, -7.231, 13.195], [-2.589, -7.254, 13.172], [0.392, -4.488, 13.177], [-3.653, -4.504, 13.196], [-0.658, -1.825, 13.164], [3.538, -12.64, 13.177], [6.495, -9.985, 13.182], [2.002, -13.868, 15.393], [-2.632, -14.592, 15.844], [4.527, -17.317, 15.785], [0.241, -18.147, 15.737], [7.188, -20.929, 15.962], [2.821, -21.856, 15.886], [2.132, -16.394, 17.401], [-2.217, -17.246, 17.334], [4.736, -20.094, 17.508], [0.345, -20.921, 17.381], [-0.44, -12.812, 17.13], [3.165, -24.501, 17.452], [-0.43, -15.326, 19.667], [1.202, -10.806, 19.667], [2.31, -18.942, 19.667], [3.942, -14.422, 19.667], [5.05, -22.558, 19.667], [6.682, -18.038, 19.667], [1.571, -13.518, 21.28], [-2.801, -14.422, 21.28], [4.312, -17.134, 21.28], [-0.061, -18.038, 21.28], [7.052, -20.75, 21.28], [2.68, -21.654, 21.28], [1.941, -16.23, 23.678], [-2.431, -17.134, 23.678], [4.681, -19.846, 23.678], [0.309, -20.75, 23.678], [-0.799, -12.614, 23.678], [3.049, -24.366, 23.678], [-0.43, -15.326, 25.291], [1.202, -10.806, 25.291], [2.31, -18.942, 25.291], [3.942, -14.422, 25.291], [5.05, -22.558, 25.291], [6.682, -18.038, 25.291]]}, "work_of_adhesion_is_capped": "The calculated work to part is larger than the metal's own work of cohesion, so the work of adhesion is the latter. The work to part is the interface's, and a margin of under about 0.1 J/m² doesn't settle which would break first.", "run_times": ["search of a film's placings with PET-MAD (136 atoms): 171 s on 16 vCPUs (AMD EPYC).", "r²SCAN+rVV10 relaxation of a slab, 5 runs (36 to 136 atoms): 55 to 310 s each on 16 vCPUs (AMD EPYC, Intel Xeon)."]}